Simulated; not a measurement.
{"formula": "RbReCl6", "space_group": "R-3", "property": "a calculation that gave no result", "of": {"calculation": "magnetocrystalline anisotropy", "settings": {"functional": "r2SCAN", "self-consistent": false}}, "method": {"name": "magnetocrystalline anisotropy, for the crystal as relaxed in r²SCAN+rVV10", "program": "dft"}, "notes": ["The remaining notes are on the crystal's structure and ground state.", "Without a U, r²SCAN+rVV10 can turn an insulating oxide or halide with moments into a metal.", "The magnetic orders were compared without spin–orbit coupling, which is strong on Re, and can change which is lowest.", "r²SCAN+rVV10 can give a metal moments that are too large, or that the real one lacks, and can choose the wrong order."], "caution": "The crystal's structure or ground state is in some doubt; see the notes after the results.", "structure": {"cell": {"a": 9.151, "c": 8.463}, "sites": [["Rb", "3a", 0, 0, 0], ["Re", "3b", 0, 0, 0.5], ["Cl", "18f", 0.0525, 0.2272, 0.659]], "relaxed_in": "r²SCAN+rVV10", "starting_structure": "a calculated one, made by putting other elements into a structure from the Materials Project or the Crystallography Open Database and relaxing it with the learned potential PET-OMat"}, "ground_state": {"method": "r²SCAN+rVV10", "program": "dft", "energy_above_hull_meV_per_atom": 9, "magnetic_order": "ferromagnetic"}, "notes_on_the_results": {"notes": ["The anisotropy is not settled, since the spins' response to spin–orbit coupling could not be solved.", "The remaining notes are on the crystal's structure and ground state.", "Another structure of this formula, one from Alexandria in space group C2/c, lies 8 meV per atom below the crystal.", "The Re ions lie on a symmetry axis and, by a rough count from the net moment, may have their d level partly filled. Uniform strains that split it led to no clearly lower state, but no run started from a Jahn–Teller distortion that alternates from ion to ion. So r²SCAN+rVV10 could have missed a gap that needs such a distortion, or an order of the orbitals or charges.", "Spin–orbit coupling takes the ground state's density of states at the Fermi level from 0.42 to 0.32 per eV per atom."]}, "run_times": {"this_calculation": ["r²SCAN single point with force-theorem magnetic anisotropy, stopped by an error (8 atoms, 176 k-points, spin-polarised): 25 s on 16 vCPUs (Intel Xeon)."]}}